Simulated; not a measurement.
{"series": "recombinative desorption, as the site changes (reaction: Cl* + H* → HCl(g); crystal: Si; face: (001)-2×1 with rebonded SB steps; cover of the other sites: H; site's atoms: Si and Ge)", "what_changes": "the site", "about": "These values are gathered from the members' own records, and the series may have further members that aren't given here. A pair of members is compared in the methods that have both. The methods disagree on it if two put it in opposite orders, each by more than any stated margin, and it's otherwise too close to tell if one is within that margin. Signs are counted likewise. A percentage is null where the mean size is within the margin. Agreement between methods doesn't show that they're right.", "quantities": [{"quantity": "the reaction energy, in eV", "methods_and_checks": [{"for": ["at the two atoms of the upper terrace's last dimer (Si–Cl and Ge–H)"], "about": "Plane-wave PAW DFT on slabs in the DFT code, with no zero-point terms. A learned potential proposed the structures, r²SCAN+rVV10 converged them, and any other method is a single point on those. This sort of step missed our check against measurements. Against 6 measured barriers to the desorption of H₂ from Si, Ge and diamond, and of HCl and HBr from Ge, with zero-point terms added and the lowest of our mechanisms for each, r²SCAN+rVV10 was off by 0.33 eV on average (15% of their mean size), and too high in 4. On the same structures the error was 0.34 eV (15%) in HSE06-D3(BJ), 0.43 eV (19%) in rev-vdW-DF2, 0.49 eV (21%) in RPBE. Of 8 differences over 0.3 eV between those cases, r²SCAN+rVV10 had the right sign in 8, and was off by 0.63 eV (39%) on average. Most of the references rest on desorption peaks with an assumed prefactor, and are uncertain by about 15%. The largest misses, on diamond, are each for one mechanism. RPBE has no dispersion term, so can put a state that dispersion binds, as it does a large adsorbed molecule, far too high. The methods' agreement is therefore also counted without it. A value “on a cluster” is a hybrid's on the slab, corrected to the named method on a cluster that is cut from it, and so isn't independent of that hybrid's."}, {"for": ["at two neighbouring rebonded atoms at a step's foot (Si–Cl and Ge–H)"], "about": "Plane-wave PAW DFT on slabs in the DFT code, with no zero-point terms. A learned potential proposed the structures, r²SCAN+rVV10 converged them, and any other method is a single point on those. This sort of step missed our check against measurements. Against 6 measured barriers to the desorption of H₂ from Si, Ge and diamond, and of HCl and HBr from Ge, with zero-point terms added and the lowest of our mechanisms for each, r²SCAN+rVV10 was off by 0.33 eV on average (15% of their mean size), and too high in 4. On the same structures the error was 0.34 eV (15%) in HSE06-D3(BJ), 0.43 eV (19%) in rev-vdW-DF2, 0.49 eV (21%) in RPBE. Of 8 differences over 0.3 eV between those cases, r²SCAN+rVV10 had the right sign in 8, and was off by 0.63 eV (39%) on average. Most of the references rest on desorption peaks with an assumed prefactor, and are uncertain by about 15%. The largest misses, on diamond, are each for one mechanism. RPBE has no dispersion term, so can put a state that dispersion binds, as it does a large adsorbed molecule, far too high. The methods' agreement is therefore also counted without it."}], "members": [{"member": "at the two atoms of the upper terrace's last dimer (Si–Cl and Ge–H)", "r²SCAN+rVV10": 2.64, "CCSD(T) on a cluster": 2.58, "HSE06-D3(BJ)": 2.61, "rev-vdW-DF2": 2.33, "RPBE": 2.05, "ωB97M-V on a cluster": 2.74}, {"member": "at two neighbouring rebonded atoms at a step's foot (Si–Cl and Ge–H)", "r²SCAN+rVV10": 2.86, "HSE06-D3(BJ)": 2.86, "rev-vdW-DF2": 2.73, "RPBE": 2.39}], "agreement": {"margin": 0.03, "all methods but CCSD(T) on a cluster and RPBE and ωB97M-V on a cluster": {"on_each_member's_sign": {"agree": 2, "disagree": 0}, "on_each_pair's_order": {"agree": 1, "disagree": 0}}, "all methods": {"on_each_member's_sign": {"agree": 2, "disagree": 0}, "on_each_pair's_order": {"agree": 1, "disagree": 0}}, "HSE06-D3(BJ) against r²SCAN+rVV10": {"on_each_member's_sign": {"agree": 2, "disagree": 0}, "on_each_pair's_order": {"agree": 1, "disagree": 0}, "mean_difference": -0.015, "mean_absolute_difference_as_percent_of_the_mean_size": 0.5, "mean_absolute_difference_in_changes_between_members_as_percent_of_their_mean_size": 13.6}, "rev-vdW-DF2 against r²SCAN+rVV10": {"on_each_member's_sign": {"agree": 2, "disagree": 0}, "on_each_pair's_order": {"agree": 1, "disagree": 0}, "mean_difference": -0.22, "mean_absolute_difference_as_percent_of_the_mean_size": 8.0, "mean_absolute_difference_in_changes_between_members_as_percent_of_their_mean_size": 81.8}, "RPBE against r²SCAN+rVV10": {"on_each_member's_sign": {"agree": 2, "disagree": 0}, "on_each_pair's_order": {"agree": 1, "disagree": 0}, "mean_difference": -0.53, "mean_absolute_difference_as_percent_of_the_mean_size": 19.3, "mean_absolute_difference_in_changes_between_members_as_percent_of_their_mean_size": 54.5}}}]}